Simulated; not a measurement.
{"title": "Diffusion of Bi through NbC, by Nb vacancies", "series": ["Bi in conducting carbides, on a metal's site", "Guests in NbC, on the Nb site"], "method": "Plane-wave PAW DFT in our DFT code, in a neutral periodic cell of the ideal crystal, of fixed size, at 0 K, with no zero-point energy or spin–orbit coupling. The learned potentials PET-MAD-S 1.6 and PET-OMat-S 1.0 proposed starting structures, and give none of the values. r²SCAN relaxed them with quicker settings: a 2×2×2 k-mesh, a smearing of 0.2 eV, coarser grids, larger cores for a host's late metals, and plane waves that fade out around 390 eV. r²SCAN's energies are single points at those structures, on a 5×5×5 mesh (interpolated from a coarser one) with that cutoff at 390 eV and a search for lower electronic and magnetic states, and are extrapolated from a smearing of 0.1 eV to none. PBEsol, RPBE and optB86b-vdW gave single points on the coarse mesh, with spin only where r²SCAN has moments and with those structures stretched to each one's own lattice, and take r²SCAN's correction for the mesh.", "search": "As the barrier was high, each potential led a search of its own. In the one that is kept, the potential found 53 forms and tried 320 paths between them. Over both, r²SCAN made 59 relaxations, screened the saddles that could matter by single points, and made 55 climbing-image elastic bands, from bent starts. No saddle's vibrations were calculated. The search allows one vacancy, within 5.8 Å of the guest, and at most one host atom on a wrong site, so it leaves out clusters of vacancies. This is diffusion through the perfect lattice, while in a real film grain boundaries are often much faster.", "definitions": "The migration barrier is the highest saddle of the lowest path found on which the guest can travel without end, over the defect's lowest form. The pair has to travel as a whole, so the vacancy must also get round the guest, or leave it and come back. A binding energy is positive where the two attract. The activation energies are the highest saddle over the lone guest on its site, with and without the cost of making the vacancy, and hold at low temperature while few guests are paired. But where a vacancy costs less than the binding energy, most guests on these sites are paired in equilibrium, so the one with equilibrium vacancies counts from the pair, and equals the migration barrier. Clusters aren't allowed for. A guest that prefers another sort of site has to pay that difference too. A removed host atom goes to a reservoir at either of two limits. Each is where the host meets that pure element (body-centred cubic Nb; diamond) or, if that comes first, where the other element's vacancies cost nothing. Each method has its own limits, which are named as in r²SCAN. These are outer bounds, which ignore antisites, the host's other compounds and any that the guest would form. A relaxation volume is by how much the defect would swell a free crystal, and directions are on the conventional cell's three axes.", "known_errors": "Against measurements, the main method's activation energies with equilibrium vacancies, taken at a pure element's chemical potential or midway between the two and not at these records' narrower limits, were 51% off on average (2.25 eV, and at worst 101% too high, for Mo in MoSi₂) for 10 cases in TiC, ZrC, NbC, NiAl, MoSi₂, TiSi₂, CoSi₂ and TiN, and 9 were too high. That misses our mark for the values. The other functionals erred alike. The cell's size and the search's limits explain a part. The rest, which wasn't tested, is probably that real samples are off stoichiometry, and diffuse by clusters of defects or along boundaries. So diffusion in a real film may be many decades faster. The barrier wasn't checked apart from the other terms. In tests, a final mesh 1.6 times as dense moved 9 barriers by 0.01 eV on average (0.4% of their size, and 0.03 eV at most), and 21 vacancies' formation energies by 0.03 eV on average (1.4% of their size, and 0.13 eV at most). Cells of twice the size moved 14 barriers by 0.09 eV on average (3.0% of their size, and 0.39 eV at most), and 12 vacancies' formation energies by 0.07 eV on average (2.3% of their size, and 0.29 eV at most). VASP in our DFT code's place moved 7 barriers by 0.01 eV on average (0.3% of their size, and 0.02 eV at most), and 4 vacancies' formation energies by 0.01 eV on average (0.3% of their size, and 0.02 eV at most). The search can miss a lower path or form. Of 53 routes that a test searched again, twice as hard and with other potentials, 4 ended with a saddle or a resting form over 0.1 eV lower, and 2 with one that much higher, by up to 23% of the barrier. Binding energies are less sure in proportion. The denser mesh moved 7 of them by 0.03 eV on average (9% of their size, and 0.06 eV at most), and the larger cells moved 10 by 0.04 eV (10%, and 0.14 eV at most).", "doubts": ["Some of these results are doubtful; see the notes after them."], "host": {"name": "NbC", "structure": "rock salt", "space_group": "Fm-3m (225)", "r²SCAN lattice constants, Å": [4.482, 4.482, 4.482], "r²SCAN bulk modulus, GPa": 311, "supercell": "128 sites, at least 12.68 Å from their images", "formation energy, eV per atom": {"r²SCAN": -0.69, "PBEsol": -0.63, "RPBE": -0.61, "optB86b-vdW": -0.65}, "r²SCAN mean Bader charges, e": {"Nb": 1.85, "C": -1.85}, "r²SCAN chemical potentials, in eV from the pure elements'": {"Nb-rich (where C vacancies cost nothing)": {"Nb": -1.32, "C": -0.06}, "C-rich": {"Nb": -1.38, "C": 0.0}}}, "values": {"migration barrier, eV": {"r²SCAN": 3.58, "PBEsol": 4.0, "RPBE": 3.57, "optB86b-vdW": 3.8}, "vacancy's formation energy, eV": {"against pure Nb": {"r²SCAN": 4.43, "PBEsol": 4.94, "RPBE": 4.22, "optB86b-vdW": 4.68}, "Nb-rich (where C vacancies cost nothing)": {"r²SCAN": 3.11, "optB86b-vdW": 3.5}, "C-rich": {"r²SCAN": 3.04, "optB86b-vdW": 3.38}}, "activation energy with equilibrium vacancies, eV": {"Nb-rich (where C vacancies cost nothing)": {"r²SCAN": 6.57, "optB86b-vdW": 6.9}, "C-rich": {"r²SCAN": 6.5, "optB86b-vdW": 6.78}}, "binding energy of the lowest pair, eV": {"r²SCAN": 0.12, "PBEsol": 0.77, "RPBE": 0.5, "optB86b-vdW": 0.4}, "activation energy at a fixed concentration of vacancies, eV": {"r²SCAN": 3.46, "PBEsol": 3.23, "RPBE": 3.06, "optB86b-vdW": 3.4}, "r²SCAN binding energy of a pair 5.49 Å apart, partly with the quicker settings, eV": -0.13, "the path's highest hop that moves the guest": {"in which": "the guest moves 2.75 Å", "its top over the lowest pair, eV": {"r²SCAN": 2.36, "PBEsol": 3.13, "RPBE": 2.74, "optB86b-vdW": 2.73}}, "directions": "That barrier is for travel in all three dimensions.", "agreement": "r²SCAN, PBEsol, RPBE and optB86b-vdW put the migration barrier from 3.57 to 4.00 eV, a spread of 12% of r²SCAN's value."}, "rates": {"about": "Each is log₁₀ of a rate in s⁻¹, as ν exp(−E/kT) with that functional's energy. ν is 4.9 THz, the frequency in a sine-shaped well of the limiting hop's r²SCAN height, length and mass. That leaves out the entropy and the number of equivalent hops, which can add two or more decades, and an error of 0.1 eV is 0.75 decades at 400 °C.", "one pair's passages over the highest saddle": {"100 °C": {"r²SCAN": -35.7, "PBEsol": -41.4, "RPBE": -35.5, "optB86b-vdW": -38.7}, "400 °C": {"r²SCAN": -14.1, "PBEsol": -17.3, "RPBE": -14.0, "optB86b-vdW": -15.8}, "800 °C": {"r²SCAN": -4.1, "PBEsol": -6.1, "RPBE": -4.1, "optB86b-vdW": -5.2}}}, "the lowest form, in r²SCAN": {"form": "The guest is on a site of Nb, 0.54 Å from its centre. Empty or shared sites: C (1.7 Å from the guest), Nb (2.7 Å from the guest). An atom of C (3.0 Å from the guest) lies off the sites, 1.49 Å from an atom of C.", "guest's nearest atoms' distances, Å": {"C": [2.33, 2.4, 2.4, 2.44, 2.76, 3.02], "Nb": [2.99, 3.02]}, "guest's Bader charge, e": 0.9, "guest's Bader volume, Å³": 19.0, "guest's moment, μB": 0.0, "relaxation volume, Å³": 5.0, "atoms around the guest (x y z from it, Å)": "C 2.31 0.04 0.24; C -0.08 -2.34 0.53; C -0.08 2.34 0.55; C -2.38 0.00 0.53; C -0.07 0.00 2.76; Nb -0.07 2.43 -1.73; C 2.76 0.54 -1.10; Nb -0.05 -2.48 -1.74; Nb -2.51 -0.01 -1.74; C 2.12 1.76 -1.66; Nb 2.19 -2.36 0.49; Nb 2.20 2.37 0.58; Nb -2.35 -2.25 0.51; Nb -2.36 2.25 0.51"}, "the highest saddle, in r²SCAN": {"on a hop in which": "an atom of Nb moves 2.79 Å", "guest's nearest atoms' distances, Å": {"C": [2.34, 2.39, 2.39, 2.47, 2.63], "Nb": [2.94]}, "guest's Bader charge, e": 0.8, "guest's Bader volume, Å³": 18.3, "guest's moment, μB": 0.0, "relaxation volume, Å³": 10.4, "atoms around the guest (x y z from it, Å)": "C 0.00 -0.40 -2.31; C -2.35 -0.41 0.02; C 2.36 -0.39 0.02; C -0.06 -0.23 2.46; C 0.01 -2.63 0.04; Nb 0.17 2.35 1.75; Nb 0.00 1.93 -2.41; Nb -2.43 1.90 0.02; Nb 2.48 1.91 -0.02; Nb -2.28 -0.36 -2.26; Nb 2.29 -0.37 -2.25; Nb 2.33 -0.39 2.28; C -0.61 0.98 3.09; Nb -2.37 -0.45 2.33; Nb -2.21 -2.64 0.02; Nb 2.22 -2.65 0.04; Nb 0.00 -2.67 -2.20; Nb 0.00 -2.65 2.25"}, "path": {"about": "Energies here are r²SCAN's with the quicker settings, over form A, which is the lowest with the final ones. These hops can be repeated without end, and each round advances the guest by 1.58 Å along [1 1 0] on average.", "forms": {"A": {"energy, eV": 0.0, "form": "The guest is on a site of Nb, 0.54 Å from its centre. Empty or shared sites: C (1.7 Å from the guest), Nb (2.7 Å from the guest). An atom of C (3.0 Å from the guest) lies off the sites, 1.49 Å from an atom of C."}, "B": {"energy, eV": 3.2, "form": "The guest is on a site of Nb, 0.44 Å from its centre. Empty or shared sites: C (1.8 Å from the guest), Nb (4.0 Å from the guest). An atom of C (3.4 Å from the guest) lies off the sites, 1.44 Å from an atom of C."}, "C": {"energy, eV": 3.21, "form": "The guest is on a site of Nb, 0.51 Å from its centre. Empty or shared sites: C (1.7 Å from the guest), Nb (4.0 Å from the guest). An atom of C (3.0 Å from the guest) lies off the sites, 1.44 Å from an atom of C."}, "D": {"energy, eV": 2.57, "form": "The guest is on a site of Nb, 0.38 Å from its centre. Empty or shared sites: C (1.9 Å from the guest), Nb (4.1 Å from the guest). An atom of C (2.4 Å from the guest) lies off the sites, 1.38 Å from an atom of C."}, "E": {"energy, eV": 0.33, "form": "The guest is on a site of Nb, 0.48 Å from its centre. Empty or shared sites: C (1.8 Å from the guest), Nb (2.9 Å from the guest). An atom of C (2.7 Å from the guest) lies off the sites, 1.35 Å from an atom of C."}, "F": {"energy, eV": 0.14, "form": "The guest is on a site of Nb, 0.57 Å from its centre. Empty or shared sites: C (1.7 Å from the guest), Nb (2.7 Å from the guest). An atom of C (3.1 Å from the guest) lies off the sites, 1.4 Å from an atom of C."}, "G": {"energy, eV": 0.16, "form": "The guest is on a site of Nb, 0.21 Å from its centre. Empty site: Nb (3.0 Å from the guest)."}}, "hops": [{"from": "A", "to": "B", "in which": "an atom of Nb moves 2.79 Å", "top, eV": 3.53}, {"from": "B", "to": "C", "in which": "an atom of C moves 1.79 Å", "top, eV": 3.45}, {"from": "C", "to": "D", "in which": "an atom of C moves 1.46 Å", "top, eV": 3.37}, {"from": "D", "to": "C", "in which": "an atom of C moves 1.46 Å", "top, eV": 3.37}, {"from": "C", "to": "B", "in which": "an atom of C moves 1.79 Å", "top, eV": 3.45}, {"from": "B", "to": "A", "in which": "an atom of Nb moves 2.79 Å", "top, eV": 3.53}, {"from": "A", "to": "E", "in which": "an atom of C moves 0.56 Å and an atom of C moves 0.48 Å", "top, eV": 0.48}, {"from": "E", "to": "F", "in which": "an atom of C moves 1.78 Å", "top, eV": 1.54}, {"from": "F", "to": "G", "in which": "an atom of C moves 2.16 Å", "top, eV": 2.65}, {"from": "G", "to": "G", "in which": "the guest moves 2.75 Å", "top, eV": 2.58}, {"from": "G", "to": "F", "in which": "an atom of C moves 2.16 Å", "top, eV": 2.65}, {"from": "F", "to": "E", "in which": "an atom of C moves 1.78 Å", "top, eV": 1.54}, {"from": "E", "to": "A", "in which": "an atom of C moves 0.56 Å and an atom of C moves 0.48 Å", "top, eV": 0.48}]}, "notes_on_the_results": {"doubts": ["In PBEsol and RPBE, unlike r²SCAN, this ideal crystal would gain by forming vacancies or its elements at any chemical potentials, so they have no values at the limits. In PBEsol that may come only from a slight distortion of the perfect supercell.", "The host's atoms are arranged otherwise in the lowest pair than round the lone vacancy. The other methods take r²SCAN's choice for each, which may itself make their binding energies differ."]}, "run_times": ["r²SCAN relaxation of the perfect supercell, in our DFT code (128 atoms): 99 s on 16 vCPUs (AMD EPYC).", "r²SCAN single points at the full cutoff, on the fine mesh with a search for lower electronic states, and on the coarse mesh, in our DFT code, 2 runs (127 to 128 atoms): 658 to 736 s each on 16 vCPUs (AMD EPYC).", "single points in PBEsol, RPBE, optB86b-vdW, in our DFT code, 2 runs (127 to 128 atoms): 96 s each on 8 vCPUs (AMD EPYC).", "relaxations of a reference crystal or molecule in each functional, in our DFT code, 8 runs (1 to 8 atoms): 4 to 50 s each on 8 vCPUs (AMD EPYC, Intel Xeon 6975P-C).", "a search for forms and paths with the learned potential PET-OMat-S 1.0, which only proposes structures (127 atoms): 2,624 s on 8 vCPUs (Intel Xeon).", "a stretch of the search for the lowest path, which is many r²SCAN relaxations and elastic bands, in our DFT code, 2 runs (127 atoms): 283 to 1,423 s each on one H100.", "a search for forms and paths with the learned potential PET-MAD-S 1.6, which only proposes structures (127 atoms): 5,933 s on 8 vCPUs (Intel Xeon).", "r²SCAN single points at the full cutoff, on the fine mesh with a search for lower electronic states, and on the coarse mesh, in our DFT code, 7 runs (127 to 128 atoms): 26 to 36 s each on one H100.", "single points in PBEsol, RPBE, optB86b-vdW, in our DFT code, 2 runs (127 to 128 atoms): 10 to 29 s each on one H100.", "a search for single sites' forms with the learned potential PET-OMat-S 1.0, which only proposes structures, 2 runs (127 to 128 atoms): 61 to 439 s each on 4 vCPUs (AMD EPYC).", "r²SCAN relaxations of one site, in our DFT code, 2 runs (127 to 128 atoms): 86 to 807 s each on 8 vCPUs (AMD EPYC, AMD EPYC 9755)."]}